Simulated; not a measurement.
{"formula": "SrZnBr4", "space_group": "I4_1/a", "property": "band gap", "method": {"name": "HSE06, without phonons or spin–orbit coupling, but for the values that name the coupling", "program": "dft"}, "notes": ["The change that spin–orbit coupling makes to the gap is from HSE06 made self-consistent with it."], "structure": {"origin_choice": 2, "cell": {"a": 6.832, "c": 15.165}, "sites": [["Sr", "4a", 0, 0.25, 0.125], ["Zn", "4b", 0, 0.25, 0.625], ["Br", "16f", 0.1596, 0.0084, 0.2927]], "relaxed_in": "r²SCAN+rVV10", "starting_structure": "a calculated one, made by putting other elements into a structure from the Materials Project or the Crystallography Open Database and relaxing it with the learned potential PET-OMat"}, "values": {"band_gap_eV": 4.7, "gap_type": "direct", "valence_top_at": "Γ", "conduction_bottom_at": "Γ", "least_direct_gap_eV": 4.7, "band_gap_with_spin_orbit_eV": 4.57, "least_direct_gap_with_spin_orbit_eV": 4.57}, "ground_state": {"method": "r²SCAN+rVV10", "program": "dft", "energy_above_hull_meV_per_atom": 13, "band_gap_eV": 4.04, "magnetic_order": "none"}, "notes_on_the_results": {"notes": ["The remaining notes are on the crystal's structure and ground state.", "The crystal lies 13 meV per atom above another structure of this formula, one built by analogy with a form of BaZnCl₄, in space group Pnna."], "on_the_method": {"known_error": "In our tests on ten ionic halides to which it gave 4 to 6 eV, HSE06 was 1.1 to 2.6 eV narrower than the measured band gap."}}, "run_times": {"this_property": ["HSE06 single point with band energies (12 atoms, 16 k-points, bands at 3 k-points): 19 s on 16 vCPUs (Intel Xeon).", "r²SCAN+SOC single point with band energies (12 atoms, 16 k-points, with a search for the band edges over many further k-points): 11 s on 16 vCPUs (Intel Xeon).", "HSE06+SOC single point (12 atoms, 16 k-points): 75 s on 16 vCPUs (Intel Xeon).", "r²SCAN single point, 2 runs (12 atoms): 6 s (32 k-points) and 17 s (128 k-points) on 4 vCPUs (Intel Xeon).", "r²SCAN single point with band energies, 2 runs (12 atoms, 32 k-points): 12 s (bands at 3 k-points) and 15 s (bands at 34 k-points) on 4 vCPUs (Intel Xeon).", "Together these used 31 vCPU-minutes."]}}